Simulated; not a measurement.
{"formula": "Cu2MnSiTe4", "space_group": "I-42m", "property": "magnetocrystalline anisotropy and orbital moments", "method": {"name": "r²SCAN with spin–orbit coupling, in the projected form, by second variation", "program": "dft", "known_error": "On insulators with first-row d³ or high-spin d⁵ ions in our tests, it missed the measured anisotropy by up to 0.35 meV per magnetic atom. On eight of those in the DFT code, second variation missed by up to 0.13 meV, which was half of that crystal's measured value, and gave the wrong sign for one with a tiny anisotropy. r²SCAN has no unique form for spins that can tilt. On 60 random magnets with small cells, in the DFT code but with older PAW data and coarser k-meshes, the spin–orbit part in its multicollinear form, which we trust less, differed from the projected form's by a median of 21%, and had the other sign for 6. In the projected form, second variation came within 10% of self-consistent runs for 56 of the 58 of those that had both."}, "notes": ["These values belong to the calculated collinear order, which may well not be the real one, and another order would have others.", "In the calculated order, spins are opposed in half of the Mn–Mn pairs at 6.05 Å and in half at 7.26 Å. The real crystal's pattern can be another.", "The anisotropy is for 0 K, and includes the dipolar energy. We haven't tested the orbital moments against measurements.", "The remaining notes are on the crystal's structure and ground state.", "Without a U, the gap in r²SCAN+rVV10 of a compound with moments on an open d shell can be several times too narrow.", "With spin–orbit coupling a gap in r²SCAN+rVV10 is usually too narrow, so it needn't be nearer the real one than the gap without.", "r²SCAN+rVV10 can choose the wrong magnetic order, or give one to a crystal that really has none."], "structure": {"cell": {"a": 6.048, "c": 11.737}, "sites": [["Cu", "4d", 0, 0.5, 0.25], ["Mn", "2a", 0, 0, 0], ["Si", "2b", 0, 0, 0.5], ["Te", "8i", 0.2368, 0.2368, 0.3687]], "relaxed_in": "r²SCAN+rVV10", "starting_structure": "a calculated one from the Materials Project"}, "values": {"anisotropy_constant_MJ_per_m3": 0.2, "anisotropy_energy_meV_per_magnetic_atom": 0.26, "easy_axis": "c", "hard_axis": "b", "direction_is_clear_of_the_known_error": false, "orbital_moments_μB": {"spins along c": {"Mn": 0.032}, "spins along a": {"Mn": 0.02}}}, "ground_state": {"method": "r²SCAN+rVV10", "program": "dft", "energy_above_hull_meV_per_atom": 23, "magnetic_order": "antiferromagnetic"}, "notes_on_the_results": {"notes": ["Spin–orbit coupling is added to the collinear state by second variation. In r²SCAN the spin moments within atomic spheres are Mn ±4.34 μB. Without spin–orbit coupling, and on a rough k-mesh, the gap is about 0.9 eV.", "The easiest direction comes out as c. Spins along a cost 0.263 meV per magnetic atom more, and along b, the hardest, 0.368. The barrier between the first two is K = 0.196 MJ/m³. In our tests on insulators semilocal functionals have missed by as much as this K, so which direction is easiest is in some doubt. The order has less symmetry than the crystal, and this is for the domain whose spins are reversed by the shortest step along b and kept by that along a.", "In meV per magnetic atom, the energy along a less that along c is made of +0.274 from spin–orbit coupling in second variation and −0.011 from the dipolar fields between the atoms (without a sample's shape). Half the change in each element's spin–orbit energy is Cu −0.001, Mn +0.234, Si +0.000, Te +0.037. That splits what two elements cause together equally between them, and would add up to the first part if second order were exact.", "Orbital moments are means over a site's atoms, projected on orthogonalised (Löwdin) atomic orbitals, in second variation, and positive where parallel to the atom's spin.", "The dipolar part is summed over the spin density of the run without spin–orbit coupling. It leaves out each atom's field on itself, taking an atom to be all the points that lie nearest to it. With touching spheres as the atoms, it would be −0.010 meV per magnetic atom, in place of −0.011.", "In its projected form, r²SCAN sees the spin density only along the direction that is being tested, so a tilt of the spins away from that direction has no exchange field.", "The finest k-mesh has 400 points, with a smearing of 0.05 eV. The directions are compared by their free energies at that smearing. The PAW data and the cutoff, of 528 eV, are the defaults of the DFT code."]}, "run_times": {"this_property": ["r²SCAN single point (16 atoms, 50 k-points, spin-polarised): 50 s on 8 vCPUs (Intel Xeon).", "NumPy and SciPy, dipolar sum over the spin density: 10 s on 8 vCPUs (Intel Xeon).", "r²SCAN single point with force-theorem magnetic anisotropy, continued from the converged state, 2 runs (16 atoms, 50 k-points, spin-polarised): 3.9 min and 12 min (400-point k-mesh for the non-self-consistent bands) on 8 vCPUs (Intel Xeon).", "Together these used 2.3 vCPU-hours."]}}